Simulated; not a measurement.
{"formula": "Bi2BrF5", "space_group": "Immm", "property": "spin–orbit splittings at the band edges", "method": {"name": "r²SCAN with spin–orbit coupling", "program": "dft", "known_error": "In our tests on 11 semiconductors with no atom heavier than tellurium, r²SCAN's split-off energies were typically 5% under the measured ones (in Carrier and Wei, arXiv:cond-mat/0403409), while its gaps are usually too narrow, and its spin splittings have had only one test against measurement (Sakano et al., arXiv:1205.3005)."}, "notes": ["The bands, and so the gap, were made self-consistent with spin–orbit coupling, with no atom moved.", "The crystal has an inversion, which with time reversal keeps every level twofold, so no band's spins are split.", "The remaining notes are on the crystal's structure and ground state.", "Without spin–orbit coupling, the gap in r²SCAN of a compound of Pb, Bi or Po can be far wider than the real one, as it is in PbTe and Bi₂Te₃.", "With spin–orbit coupling a gap in r²SCAN is usually too narrow, so it needn't be nearer the real one than the gap without."], "values": {"r²SCAN_gap_without_the_coupling_eV": 3.92, "r²SCAN_gap_with_the_coupling_eV": 3.0, "valence_top_at": "Γ", "conduction_bottom_at": "Γ", "valence_spin_splitting_meV": 0, "valence_spin_splitting_coefficient_α_eV_Å": 0, "conduction_spin_splitting_meV": 0, "conduction_spin_splitting_coefficient_α_eV_Å": 0}, "structure": {"cell": {"a": 3.9, "b": 7.196, "c": 9.411}, "sites": [["Bi", "4i", 0, 0, 0.2664], ["Br", "2b", 0, 0.5, 0.5], ["F", "2c", 0.5, 0.5, 0], ["F", "8l", 0, 0.3213, 0.1796]], "relaxed_in": "r²SCAN", "starting_structure": "a calculated one from the Alexandria database"}, "ground_state": {"method": "r²SCAN", "program": "dft", "energy_above_hull_meV_per_atom": 34, "magnetic_order": "none"}, "notes_on_the_results": {"notes": ["Without the coupling, neither edge is a threefold level that lies clear of the other bands, so no split-off energy is given."]}, "run_times": {"this_property": ["r²SCAN+SOC single point with band energies (8 atoms, 72 k-points, with a search for the band edges over many further k-points): 7 s on 16 vCPUs (Intel Xeon)."]}}